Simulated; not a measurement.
{"fragment": "AlH(CH3)", "formula": "AlCH4", "covered_by": "I*, 9 in the cell, or 6.4 a nm²", "face": "Al₃Ti(110)", "about": "Part of a network of reactions for the thermal atomic layer deposition of Al3Ti on itself. The slab was cut from the crystal at rev-vdW-DF2's lattice (a = 3.833, c = 8.610 Å), and is 8.1 Å thick, with its lowest 57% of atoms held and Al outermost. In rev-vdW-DF2 it had the lowest surface energy of 23 endings of 9 low-index faces that aren't polar, each in its smallest cell, at chemical potentials midway between those of the film's equilibria with its two neighbouring solids. In rev-vdW-DF2's tests of this slab with Cl, CO and an adatom, a finer k-mesh than the energies' moved an energy of adsorption by up to 0.03 eV (1.9%), a wider cell (where the site was the same) by 0.007 eV (0.5%), and more held layers by 0.07 eV (4.5%), where the percentages are of those energies' mean size.", "method": "Plane-wave PAW DFT in our DFT code. rev-vdW-DF2 made the structures and vibrations, from starts that learned potentials proposed, and r²SCAN+rVV10, optB88-vdW and RPBE are single points on those structures. optB88-vdW is close kin to rev-vdW-DF2, so their agreement shows little. RPBE has no dispersion, so it binds large fragments too weakly, to the slab and to each other. A star marks what is adsorbed. Energies are electronic, with no zero-point energy unless they say so. PET-MAD ran with D3 dispersion. The slab is Al66Ti18, with its lowest 48 atoms held, in a cell of 1.40 nm² by 27.5 Å, with a dipole correction. Its k-mesh is 2×2 shifted for structures and 3×3 shifted for energies, which are extrapolated from a Gaussian smearing of 0.2 eV. Each energy had a search for lower electronic states. rev-vdW-DF2's also tested for a magnet, and the other methods have spin only where it found one. In a bond or a structure the slab's atoms are marked (s) and the layer's (l), and z is from the slab's highest atom under the layer alone. Atoms count as bonded within 1.22 times the sum of their covalent radii plus 0.1 Å, and hollows of different stacking aren't told apart. Wavenumbers are with the slab held still, so by the reduced mass the stretch of a bond to one of its atoms is too low, by up to about half where that atom is much the lighter. The layer is held still too, so the stretch of a heavy atom's bond to one of its light atoms can be several times too low. The layer's copies are spectators, and whatever the equation names is added to them. Every structure has that same count, which stay whole on the slab but are arranged anew, and its energy is taken against the layer alone, as its own search arranged it, which needn't be the lowest way. What is added can squeeze the spectators into the rest of a small cell, which can cost more than on a wide face at this coverage. Only a metal atom that is added, bare or in a complex, may bond to spectators, and not if one of its ligands is their like. Any other bond to one counts as another species, and so as another step. Whether such a layer would form, or last at a process's temperature, isn't tested here.", "the_layer_alone_in_rev-vdW-DF2": {"copies_by_their_bonds": {"I to 1 Al": 3, "I to 1 Al and 1 Ti": 2, "I to 2 Al and 1 Ti": 2, "I to 2 Al": 2}}, "known_errors": ["Against 9 binding energies of H, O and small molecules on Ru, Rh and Ir, derived from measurements, the mean absolute error was 0.33 eV (29% of the mean size) in rev-vdW-DF2, 0.49 (43%) in r²SCAN+rVV10, 0.33 (29%) in optB88-vdW and 0.29 (25%) in RPBE. In rev-vdW-DF2, all of them were too strong. RPBE's error is mostly that of NH₃ and two alkanes, which it binds too weakly or not at all. In rev-vdW-DF2, 7 differences between them of over 0.2 eV (0.61 on average) were 25% off, and 100% had the right sign. So rev-vdW-DF2 missed our pass mark (0.2 eV and 25%, with differences under 50% off and 85% right in sign). Trends between faces are barely tested. No measured case had a halogen, a precursor or a large ligand, or was on Mo or a compound.", "In all 26 whole reactions that were checked against tabulated enthalpies (of metal halides, carbonyls and RuO₄), all four methods put the way from the gaseous precursor to the film too far uphill, by a mean 1.6 to 1.9 eV a molecule (47% to 57% of the mean size). Their spread doesn't show this error, and how it's shared among the steps is unknown.", "That check is of clean faces. Among spectators only two values were checked, water's binding among O on Ru and CO's barrier to burning among O on Rh (with 0.44 of a layer, against the measured 0.5), and the mean absolute error was 0.18 eV (20% of the mean size) in rev-vdW-DF2, 0.33 (37%) in r²SCAN+rVV10, 0.18 (21%) in optB88-vdW and 0.27 (30%) in RPBE. These are too few for a pass.", "A lower arrangement may exist. A fragment that is no step's reactant has seldom had such a start.", "Of 161 random states and tops on covered faces, a search twice as long from another seed found one lower by over 0.1 eV for 29 (18%), by 1.12 eV at most, and only a higher one for 25. It found one for 1 of the 2 that had none.", "In 14 random cases with no spin in the narrower cells, VASP's r²SCAN+rVV10 gave the saddles' heights over their two ends within 0.008 eV of this program's on average (1.0% of their mean size), and 0.04 eV at worst."], "search": "The learned potential PET-MAD relaxed 68 starts, and then 32 changes to the lowest. Some were set aside, as a spectator rose out of contact with the slab (7 starts); it broke up (4 starts); one of the slab's atoms left its site (1 start). Another learned potential relaxed the lowest again. DFT relaxed 5 of the proposed structures. The given state is from one that was taken from the path of a step.", "reaction": "Al(solid) + CH4(g) → AlH(CH3)*", "its_energy_eV": {"covered": {"rev-vdW-DF2": 0.08, "r²SCAN+rVV10": 0.1, "optB88-vdW": -0.15, "RPBE": 0.56, "range": "0.71 eV, 319% of their mean size (0.25 eV without RPBE)", "signs": "differ"}, "clean": {"rev-vdW-DF2": -0.17, "r²SCAN+rVV10": -0.22, "optB88-vdW": -0.26, "RPBE": 0.16}}, "rise_from_the_clean_face_eV": {"rev-vdW-DF2": 0.25, "r²SCAN+rVV10": 0.32, "optB88-vdW": 0.12, "RPBE": 0.4, "range": "0.28 eV, 103% of their mean size (0.20 eV without RPBE)", "signs": "agree"}, "in_rev-vdW-DF2": {"bonded": "H to 1 Al; Al to a spectator's I (×2)", "bonded_on_the_clean_face": "Al to 3 Al and 1 Ti; H to 1 Al", "bonds_to_the_slab_Å": {"H6–Al(s)": [1.82]}, "own_bonds_Å": {"Al1–C2": 1.95, "C2–H3": 1.1, "C2–H4": 1.1, "C2–H5": 1.1, "Al1–H6": 1.67}, "bader_charge_e": 0.65, "bader_charges_e": {"Al1": 2.15, "C2": -0.72, "H3": 0.01, "H4": 0.01, "H5": 0.01, "H6": -0.81}, "work_function_eV": {"the_layer_alone": 4.92, "with_it": 4.66}, "wavenumbers_cm-1": "103 120 156 173 204 262 545 631 646 675 791 1175 1394 1395 1636 2940 3015 3031", "to_the_nearest_spectators_Å": ["Al1–I(l) 2.62", "Al1–I(l) 2.63", "Al1–I(l) 4.17"], "structure_Å": "Al1 0.00 0.00 3.05; C2 0.72 -0.39 4.82; H3 0.22 0.25 5.56; H4 0.55 -1.44 5.09; H5 1.80 -0.19 4.86; H6 0.59 -0.63 1.62; Al(s) 0.15 -0.83 -0.14; I(l) -2.45 -0.92 2.82; I(l) 0.31 2.59 2.71; I(l) 2.67 -3.20 3.21"}, "notes": ["AlH(CH3)* is bound differently on the clean face (Al to 3 Al and 1 Ti; H to 1 Al), so the two faces' values are of unlike states."], "doubts": ["Some of these results are doubtful; see the notes after them."], "notes_on_the_results": {"doubts": ["AlH(CH3)*, with the layer, moves an atom of the slab by about 1.73 Å, so it doesn't simply lie on the face as that was cut.", "AlH(CH3)* has a pose 0.21 eV lower in rev-vdW-DF2 that counts as broken, though its Al–H distance is only 2.32 Å, so its energy depends on where a bond is taken to end.", "In rev-vdW-DF2 2 of 5 starts of AlH(CH3)* didn't stay as they were. The lowest of those became Al(CH3)* + H*, 0.21 eV below the given state, which may be short-lived."]}, "run_times": ["a search for a fragment's layers with the learned potential PET-MAD (102 atoms): 2,331 s on 16 vCPUs (AMD EPYC).", "anneals by molecular dynamics, and relaxations with a learned potential, and not DFT (93 atoms): 126 s on one shared H100.", "relaxations with a learned potential, and not DFT, 2 runs (93 to 99 atoms): 1 to 3 s each on one shared H100.", "rev-vdW-DF2 relaxation of a slab in our DFT code, 10 runs (93 to 99 atoms): 80 to 198 s each on 16 vCPUs (AMD EPYC, Intel Xeon).", "rev-vdW-DF2 single point on a slab in our DFT code, with a search for lower electronic states, 6 runs (93 to 99 atoms): 24 to 282 s each on 16 vCPUs (AMD EPYC).", "a search for a fragment's poses with the learned potential PET-MAD (90 atoms): 169 s on 16 vCPUs (AMD EPYC).", "a search for a fragment's poses among spectators with the learned potential PET-MAD (99 atoms): 338 s on 16 vCPUs (AMD EPYC).", "r²SCAN+rVV10 single point on a slab in our DFT code, with a search for lower electronic states, 3 runs (93 to 99 atoms): 222 to 231 s each on 16 vCPUs (AMD EPYC, Intel Xeon).", "optB88-vdW single point on a slab in our DFT code, with a search for lower electronic states, 3 runs (93 to 99 atoms): 70 to 201 s each on 16 vCPUs (AMD EPYC, Intel Xeon).", "RPBE single point on a slab in our DFT code, with a search for lower electronic states, 3 runs (93 to 99 atoms): 36 to 192 s each on 16 vCPUs (AMD EPYC).", "rev-vdW-DF2 force constants of an adsorbate by finite differences in our DFT code (99 atoms): 474 s on 16 vCPUs (AMD EPYC)."]}